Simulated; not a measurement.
{"formula": "SiN2", "space_group": "Pa-3", "property": "band gap", "method": {"name": "HSE06, without phonons or spin–orbit coupling, but for the values that name the coupling", "program": "dft"}, "notes": ["HSE06's band edges were sought on its k-mesh, at points where the ground state's bands lie at or near their edges, and where its own levels pointed to a narrower gap. So a place that symmetry doesn't fix is usually taken from those bands, and is only rough.", "Coordinates of k are in the reciprocal axes of the conventional cell."], "structure": {"cell": {"a": 4.44}, "sites": [["Si", "4a", 0, 0, 0], ["N", "8c", 0.4043, 0.4043, 0.4043]], "relaxed_in": "r²SCAN", "starting_structure": "a calculated one from the Open Quantum Materials Database"}, "values": {"band_gap_eV": 6.73, "gap_type": "indirect", "valence_top_at": "near k = (0.31, 0, 0)", "conduction_bottom_at": "near k = (0.26, 0.26, 0.26)", "least_direct_gap_eV": 7.33, "least_direct_gap_at": "near k = (0.43, 0, 0)", "band_gap_with_spin_orbit_eV": 6.73}, "ground_state": {"method": "r²SCAN", "program": "dft", "energy_above_hull_meV_per_atom": 375, "band_gap_eV": 5.75, "magnetic_order": "none"}, "notes_on_the_results": {"notes": ["Spin–orbit coupling doesn't change the gap in r²SCAN on this structure, and so is taken not to change HSE06's."], "on_the_method": {"known_error": "In our tests on 19 crystals other than halides to which it gave over 6 eV, HSE06 missed the measured gap, mostly an edge of absorption, by 0.65 eV on average, and was usually too narrow."}}, "run_times": {"this_property": ["HSE06 single point with band energies (12 atoms, 54 k-points, bands at 4 k-points): 30 s on 16 vCPUs (Intel Xeon).", "r²SCAN+SOC single point with band energies (12 atoms, 5×5×5 k-mesh, with a search for the band edges): 45 s on 16 vCPUs (AMD EPYC).", "Together these used 20 vCPU-minutes.", "Of these, the runs added for a study of the band edges with spin–orbit coupling used 12 vCPU-minutes."]}}